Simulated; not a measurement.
{"material": "NbSn₂ on SiGe(110)", "family": "metallic compounds on silicon and germanium", "design": {"semiconductor": "SiGe", "face": "(110)", "contact": "NbSn2"}, "name": "NbSn₂ on SiGe(110)", "semiconductor": "SiGe", "semiconductor_face": "(110)", "contact": "NbSn2", "contact_structure": "relaxed from COD 1528219", "contact_space_group": "Fddd", "spin": "none, so any magnetic order is left out", "terminating_element": null, "segregated_element": null, "method": "Periodic cells of alternating semiconductor and contact, each with two interfaces and its own orientation of the contact, which takes the strain. The learned potential PET-MAD chose each cell's endings and arrangement. Our DFT code then relaxed all but the semiconductor's middle in r²SCAN (PAW, 480 eV). A barrier joins r²SCAN's Fermi level to the bulk's HSE06 band edges through the electrostatic potential in that middle, with spin–orbit coupling in the valence edge. It and the interface energy are means of the cell's two interfaces. The interface energy is against the bulk semiconductor and the strained contact, whose strain energy is the learned potential's, at the chemical potentials given, which are in the middle of any range that is left free, and against the pure element for any added atoms. That with no reservoir has each cell at the potentials that favour it least, of those that the two crystals allow. A relaxation has settled once its forces are under 0.12 eV/Å and the next step promises under 0.03 eV, or once they are under 0.35 eV/Å and two steps have gained under 0.03 eV.", "check_against_measurements": {"summary": "This method failed its comparison with measurements on such contacts. Against published barriers of 12 compound contacts on Si and Ge, half of them sputtered nitrides and most with one reading, it was 0.30 eV off (root mean square). The difference between two contacts was 0.36 eV off, which is worse than the 0.26 eV of predicting none, and had the right sign in only 7 of 18 pairs that differ by 0.2 eV or more. Three of the nitrides, including the worst miss, had an amorphous layer at the interface, which the calculation lacks, but it fails without them too. SiGe and interface energies are unchecked. So these values are this method's, and aren't known to be a real contact's.", "properties": {}}, "notes": ["every interface is clean and at 0 K; the search lets the outer 3 to 4 Å of each crystal mix, which for a reactive metal can take up most or all of the contact, as that may be only 11 Å thick", "the search is short and can miss the lowest arrangement, and the barriers have no image lowering or band bending", "the k-mesh is shifted to leave out the zone's centre, so states at a band's very edge aren't sampled; a negative barrier means that the Fermi level lies in the band, and its size is rough", "VASP supplied the band edges' small steps from the k-mesh to the true extrema, and the spin–orbit shift", "SiGe is an ordered crystal, which stands for the alloy with equal parts"], "caution": "Some of these results are doubtful; see the notes after them.", "electron_barrier_eV": 0.63, "hole_barrier_eV": 0.4, "hse06_band_gap_eV": 1.03, "interface_energy_J_per_m2": 0.89, "interface_energy_with_no_reservoir_J_per_m2": 0.99, "values_are": "means over the cells", "cells_without_a_result": 0, "barrier_standard_error_eV": 0.08, "barrier_standard_error_is": "from the 0.14 eV by which such a contact's cells usually scatter", "chemical_potentials_against_the_elements_eV": {"Si": 0.01, "Ge": 0.01, "Nb": -0.3, "Sn": -0.14}, "cells": [{"contact_face": "(001)", "contact_strains_percent": [-0.8, -2.7], "area_angstrom2": 108.7, "formula": "Ge65Nb35Si64Sn55", "electron_barrier_eV": 0.75, "hole_barrier_eV": 0.29, "interface_energy_J_per_m2": 0.9, "rough_electron_barriers_at_the_semiconductors_upper_and_lower_faces_from_the_field_in_its_middle_eV": [0.67, 0.82], "k_mesh": [6, 2, 1], "largest_force_eV_per_angstrom": 0.061, "relaxation_settled": true, "thickest_mixed_layer_angstrom": 1.5, "contact_atoms": 90, "contact_atoms_over_3.6_angstrom_from_the_semiconductors": 55, "structure_from_the_learned_potential": {"lattice_angstrom": [[0.0, 5.545, 0.0], [-19.603, 0.0, 0.0], [-6.152, -0.012, 42.783]], "species": ["Sn", "Sn", "Sn", "Sn", "Sn", "Sn", "Sn", "Sn", "Sn", "Sn", "Sn", "Sn", "Nb", "Nb", "Nb", "Nb", "Nb", "Nb", "Nb", "Nb", "Si", "Sn", "Sn", "Sn", "Nb", "Si", "Ge", "Si", "Ge", "Ge", "Si", "Ge", "Si", "Ge", "Ge", "Si", "Si", "Si", "Ge", "Ge", "Si", "Ge", "Ge", "Si", "Si", "Ge", "Si", "Ge", "Ge", "Si", "Ge", "Si", "Si", "Ge", "Si", "Si", "Si", "Si", "Si", "Ge", "Ge", "Ge", "Ge", "Ge", "Si", "Si", "Si", "Si", "Si", "Ge", "Ge", "Ge", "Ge", "Ge", "Si", "Si", "Si", "Si", "Si", "Ge", "Ge", "Ge", "Ge", "Ge", "Si", "Si", "Si", "Si", "Si", "Ge", "Ge", "Ge", "Ge", "Ge", "Si", "Si", "Si", "Si", "Si", "Ge", "Ge", "Ge", "Ge", "Ge", "Si", "Si", "Si", "Si", "Si", "Ge", "Ge", "Ge", "Ge", "Ge", "Si", "Si", "Si", "Si", "Si", "Ge", "Ge", "Ge", "Ge", "Ge", "Si", "Ge", "Ge", "Ge", "Si", "Ge", "Si", "Ge", "Si", "Si", "Ge", "Si", "Ge", "Si", "Si", "Si", "Ge", "Ge", "Ge", "Si", "Nb", "Si", "Nb", "Ge", "Ge", "Ge", "Si", "Si", "Ge", "Ge", "Si", "Sn", "Sn", "Sn", "Sn", "Nb", "Nb", "Nb", "Nb", "Nb", "Nb", "Nb", "Nb", "Sn", "Sn", "Sn", "Sn", "Sn", "Sn", "Sn", "Sn", "Sn", "Sn", "Sn", "Sn", "Sn", "Sn", "Sn", "Sn", "Nb", "Nb", "Nb", "Nb", "Nb", "Nb", "Nb", "Nb", "Sn", "Sn", "Sn", "Sn", "Sn", "Sn", "Sn", "Sn", "Sn", "Sn", "Sn", "Sn", "Sn", "Sn", "Sn", "Sn", "Nb", "Nb", "Nb", "Nb", "Nb", "Nb", "Nb", "Nb", "Sn", "Sn", "Sn", "Sn"], "cartesian_positions_angstrom": [[-17.113, 3.445, -16.49], [-0.745, 3.508, -16.476], [-15.476, 0.699, -16.442], [-2.438, 0.739, -16.423], [-7.289, 3.435, -16.356], [-10.624, 3.443, -16.325], [-5.676, 0.649, -16.327], [-12.245, 0.639, -16.316], [-18.73, 0.715, -15.164], [-9.136, 0.545, -15.034], [-3.938, 3.525, -15.027], [-13.841, 3.464, -14.962], [-16.358, 4.827, -14.04], [-1.527, 2.103, -14.016], [-18.734, 3.476, -14.01], [-8.932, 3.384, -13.903], [-13.896, 0.682, -13.898], [-11.48, 2.094, -13.839], [-6.372, 4.61, -13.823], [-4.121, 0.828, -13.806], [-7.019, 1.571, -13.469], [-1.634, 4.904, -13.381], [-16.329, 2.014, -13.297], [-11.459, 4.82, -12.568], [-18.728, 0.504, -12.225], [-8.197, 5.098, -12.046], [-9.502, 1.684, -12.016], [-13.395, 2.432, -11.955], [-14.665, 4.54, -11.89], [-5.453, 2.446, -11.85], [-2.94, 2.402, -11.862], [-4.247, 4.62, -11.776], [-17.209, 4.039, -11.597], [-0.241, 3.134, -11.54], [-17.351, 1.688, -10.233], [-0.335, 5.3, -10.128], [-11.634, 5.467, -9.891], [-15.445, 0.122, -9.855], [-2.235, 1.283, -9.787], [-13.466, 1.442, -9.765], [-7.887, 5.51, -9.744], [-6.001, 1.408, -9.654], [-9.773, 1.365, -9.608], [-4.158, 5.495, -9.585], [-17.611, 2.779, -8.033], [-19.604, 4.158, -7.988], [-1.947, 2.717, -7.872], [-15.656, 4.217, -7.918], [-11.744, 4.198, -7.85], [-13.683, 2.82, -7.842], [-7.832, 4.147, -7.783], [-9.811, 2.822, -7.768], [-5.916, 2.758, -7.727], [-3.934, 4.059, -7.737], [-11.774, 0.022, -5.879], [-7.858, 0.005, -5.854], [-3.898, -0.01, -5.858], [0.026, -0.032, -5.955], [-15.693, 0.005, -5.911], [-13.733, 1.407, -5.891], [-9.81, 1.39, -5.855], [-5.882, 1.337, -5.826], [-1.928, 1.369, -5.887], [-17.642, 1.423, -5.974], [-9.802, 2.772, -3.921], [-5.881, 2.772, -3.921], [-1.96, 2.772, -3.921], [-17.643, 2.772, -3.921], [-13.722, 2.772, -3.921], [-11.762, 4.158, -3.921], [-7.841, 4.158, -3.921], [-3.921, 4.158, -3.921], [0.0, 4.158, -3.921], [-15.682, 4.158, -3.921], [-7.841, 0.0, -1.96], [-3.921, 0.0, -1.96], [0.0, 0.0, -1.96], [-15.682, 0.0, -1.96], [-11.762, 0.0, -1.96], [-9.802, 1.386, -1.96], [-5.881, 1.386, -1.96], [-1.96, 1.386, -1.96], [-17.643, 1.386, -1.96], [-13.722, 1.386, -1.96], [-5.881, 2.772, 0.0], [-1.96, 2.772, 0.0], [-17.643, 2.772, 0.0], [-13.722, 2.772, 0.0], [-9.802, 2.772, 0.0], [-7.841, 4.158, 0.0], [-3.921, 4.158, 0.0], [0.0, 4.158, 0.0], [-15.682, 4.158, 0.0], [-11.762, 4.158, 0.0], [-3.921, 0.0, 1.96], [0.0, 0.0, 1.96], [-15.682, 0.0, 1.96], [-11.762, 0.0, 1.96], [-7.841, 0.0, 1.96], [-5.881, 1.386, 1.96], [-1.96, 1.386, 1.96], [-17.643, 1.386, 1.96], [-13.722, 1.386, 1.96], [-9.802, 1.386, 1.96], [-1.96, 2.772, 3.921], [-17.643, 2.772, 3.921], [-13.722, 2.772, 3.921], [-9.802, 2.772, 3.921], [-5.881, 2.772, 3.921], [-3.921, 4.158, 3.921], [0.0, 4.158, 3.921], [-15.682, 4.158, 3.921], [-11.762, 4.158, 3.921], [-7.841, 4.158, 3.921], [-0.017, -0.013, 5.891], [-15.731, 0.0, 5.879], [-11.726, 0.025, 5.88], [-7.822, -0.018, 5.924], [-3.932, -0.023, 5.895], [-1.976, 1.365, 5.88], [-17.675, 1.4, 5.913], [-13.732, 1.349, 5.83], [-9.763, 1.406, 5.89], [-5.877, 1.384, 5.895], [-13.72, 2.909, 7.636], [-0.047, 4.12, 7.842], [-3.933, 4.109, 7.852], [-15.755, 4.162, 7.84], [-9.744, 2.81, 7.847], [-11.714, 4.189, 7.842], [-17.712, 2.735, 7.94], [-7.788, 4.169, 7.94], [-5.882, 2.718, 7.9], [-1.985, 2.708, 7.881], [-13.639, 1.61, 9.537], [-15.705, 0.135, 9.723], [-9.72, 1.374, 9.738], [-11.713, 0.023, 9.818], [-3.933, 5.48, 9.823], [-0.099, 5.357, 9.913], [-5.916, 1.349, 9.887], [-17.778, 1.399, 9.977], [-1.988, 1.382, 9.931], [-7.828, 5.442, 10.01], [-1.831, 3.777, 11.167], [-13.8, 3.18, 11.608], [-13.803, 0.298, 11.689], [-16.037, 4.371, 11.74], [-19.302, 2.118, 12.038], [-4.416, 4.402, 11.993], [-15.969, 1.919, 12.143], [-5.869, 2.409, 12.067], [-11.079, 5.174, 12.178], [-9.699, 1.81, 12.163], [-0.6, 5.456, 12.516], [-7.717, 4.844, 12.73], [-2.893, 2.07, 13.167], [-12.523, 1.983, 13.683], [-17.69, 4.891, 13.773], [-5.267, 0.645, 13.98], [-7.694, 2.093, 13.983], [-2.774, 4.89, 14.106], [-10.154, 3.525, 14.11], [-0.394, 3.472, 14.216], [-15.158, 0.571, 14.253], [-12.686, 4.765, 14.305], [-17.533, 2.09, 14.346], [-5.228, 3.416, 15.051], [-15.054, 3.359, 15.233], [-10.086, 0.684, 15.206], [-0.473, 0.751, 15.338], [-6.897, 0.669, 16.478], [-8.489, 3.479, 16.526], [-3.707, 0.704, 16.542], [-2.061, 3.464, 16.613], [-11.746, 3.458, 16.691], [-13.466, 0.63, 16.72], [-18.382, 3.434, 16.754], [-16.745, 0.705, 16.765], [-0.371, 0.679, 18.312], [-15.094, 3.431, 18.292], [-10.183, 0.68, 18.208], [-5.289, 3.448, 18.132], [-17.54, 4.825, 19.11], [-12.63, 2.052, 19.066], [-7.731, 4.844, 18.955], [-2.85, 2.057, 18.99], [-15.085, 0.658, 19.181], [-10.165, 3.45, 19.102], [-5.297, 0.676, 19.026], [-0.408, 3.453, 19.15], [-17.54, 2.056, 20.022], [-12.616, 4.824, 19.983], [-7.715, 2.07, 19.87], [-2.876, 4.826, 19.908], [-19.163, 4.834, 21.547], [-14.248, 2.055, 21.554], [-9.354, 4.84, 21.475], [-4.475, 2.07, 21.431], [-15.907, 4.812, 21.569], [-11.014, 2.056, 21.518], [-6.126, 4.836, 21.428], [-1.219, 2.063, 21.503], [-17.539, 2.056, 23.134], [-12.636, 4.82, 23.102], [-7.767, 2.082, 23.008], [-2.812, 4.822, 23.02], [-15.09, 3.428, 23.962], [-10.193, 0.679, 23.906], [-5.295, 3.455, 23.819], [-0.386, 0.673, 23.913], [-17.54, 4.829, 24.038], [-12.632, 2.047, 24.027], [-7.747, 4.852, 23.93], [-2.842, 2.055, 23.924], [-0.406, 3.444, 24.789], [-15.068, 0.652, 24.802], [-10.175, 3.451, 24.774], [-5.293, 0.684, 24.638]]}, "structure_relaxed_in_r2scan": {"lattice_angstrom": [[0.0, 5.545, 0.0], [-19.603, 0.0, 0.0], [-6.083, 0.03, 42.701]], "species": ["Sn", "Sn", "Sn", "Sn", "Sn", "Sn", "Sn", "Sn", "Sn", "Sn", "Sn", "Sn", "Nb", "Nb", "Nb", "Nb", "Nb", "Nb", "Nb", "Nb", "Si", "Sn", "Sn", "Sn", "Nb", "Si", "Ge", "Si", "Ge", "Ge", "Si", "Ge", "Si", "Ge", "Ge", "Si", "Si", "Si", "Ge", "Ge", "Si", "Ge", "Ge", "Si", "Si", "Ge", "Si", "Ge", "Ge", "Si", "Ge", "Si", "Si", "Ge", "Si", "Si", "Si", "Si", "Si", "Ge", "Ge", "Ge", "Ge", "Ge", "Si", "Si", "Si", "Si", "Si", "Ge", "Ge", "Ge", "Ge", "Ge", "Si", "Si", "Si", "Si", "Si", "Ge", "Ge", "Ge", "Ge", "Ge", "Si", "Si", "Si", "Si", "Si", "Ge", "Ge", "Ge", "Ge", "Ge", "Si", "Si", "Si", "Si", "Si", "Ge", "Ge", "Ge", "Ge", "Ge", "Si", "Si", "Si", "Si", "Si", "Ge", "Ge", "Ge", "Ge", "Ge", "Si", "Si", "Si", "Si", "Si", "Ge", "Ge", "Ge", "Ge", "Ge", "Si", "Ge", "Ge", "Ge", "Si", "Ge", "Si", "Ge", "Si", "Si", "Ge", "Si", "Ge", "Si", "Si", "Si", "Ge", "Ge", "Ge", "Si", "Nb", "Si", "Nb", "Ge", "Ge", "Ge", "Si", "Si", "Ge", "Ge", "Si", "Sn", "Sn", "Sn", "Sn", "Nb", "Nb", "Nb", "Nb", "Nb", "Nb", "Nb", "Nb", "Sn", "Sn", "Sn", "Sn", "Sn", "Sn", "Sn", "Sn", "Sn", "Sn", "Sn", "Sn", "Sn", "Sn", "Sn", "Sn", "Nb", "Nb", "Nb", "Nb", "Nb", "Nb", "Nb", "Nb", "Sn", "Sn", "Sn", "Sn", "Sn", "Sn", "Sn", "Sn", "Sn", "Sn", "Sn", "Sn", "Sn", "Sn", "Sn", "Sn", "Nb", "Nb", "Nb", "Nb", "Nb", "Nb", "Nb", "Nb", "Sn", "Sn", "Sn", "Sn"], "cartesian_positions_angstrom": [[-17.146, 3.442, -16.461], [-0.796, 3.441, -16.453], [-15.513, 0.671, -16.408], [-2.45, 0.685, -16.416], [-7.322, 3.429, -16.316], [-10.678, 3.412, -16.283], [-5.695, 0.651, -16.284], [-12.28, 0.648, -16.288], [-18.736, 0.679, -15.091], [-9.213, 0.557, -14.964], [-4.014, 3.436, -14.947], [-13.868, 3.464, -14.879], [-16.401, 4.819, -13.999], [-1.526, 2.017, -14.027], [-18.76, 3.45, -13.978], [-8.98, 3.386, -13.859], [-13.944, 0.675, -13.875], [-11.513, 2.067, -13.81], [-6.471, 4.622, -13.8], [-4.071, 0.755, -13.814], [-7.241, 1.51, -13.297], [-1.654, 4.803, -13.347], [-16.372, 2.003, -13.19], [-11.492, 4.82, -12.536], [-18.811, 0.537, -12.165], [-8.309, 5.05, -11.972], [-9.57, 1.762, -11.924], [-13.437, 2.38, -11.914], [-14.594, 4.57, -11.879], [-5.385, 2.413, -11.914], [-2.898, 2.38, -11.873], [-4.309, 4.648, -11.776], [-17.182, 4.144, -11.508], [-0.071, 3.217, -11.444], [-17.352, 1.641, -10.191], [-0.259, 5.375, -9.983], [-11.626, 5.44, -9.85], [-15.427, 0.098, -9.825], [-2.205, 1.312, -9.785], [-13.45, 1.416, -9.718], [-7.886, 5.529, -9.711], [-5.984, 1.43, -9.68], [-9.787, 1.362, -9.551], [-4.141, 5.511, -9.579], [-17.608, 2.759, -8.005], [-19.603, 4.14, -7.923], [-1.966, 2.733, -7.858], [-15.657, 4.187, -7.902], [-11.75, 4.192, -7.817], [-13.675, 2.809, -7.813], [-7.829, 4.154, -7.773], [-9.812, 2.834, -7.731], [-5.919, 2.767, -7.736], [-3.944, 4.073, -7.732], [-11.768, 0.027, -5.868], [-7.853, 0.009, -5.848], [-3.907, 0.0, -5.854], [0.022, -0.019, -5.922], [-15.686, -0.004, -5.904], [-13.733, 1.396, -5.877], [-9.804, 1.388, -5.842], [-5.886, 1.347, -5.835], [-1.937, 1.37, -5.883], [-17.635, 1.409, -5.953], [-9.802, 2.772, -3.921], [-5.881, 2.772, -3.921], [-1.96, 2.772, -3.921], [-17.643, 2.772, -3.921], [-13.722, 2.772, -3.921], [-11.762, 4.158, -3.921], [-7.841, 4.158, -3.921], [-3.921, 4.158, -3.921], [0.0, 4.158, -3.921], [-15.682, 4.158, -3.921], [-7.841, 0.0, -1.96], [-3.921, 0.0, -1.96], [0.0, 0.0, -1.96], [-15.682, 0.0, -1.96], [-11.762, 0.0, -1.96], [-9.802, 1.386, -1.96], [-5.881, 1.386, -1.96], [-1.96, 1.386, -1.96], [-17.643, 1.386, -1.96], [-13.722, 1.386, -1.96], [-5.881, 2.772, 0.0], [-1.96, 2.772, 0.0], [-17.643, 2.772, 0.0], [-13.722, 2.772, 0.0], [-9.802, 2.772, 0.0], [-7.841, 4.158, 0.0], [-3.921, 4.158, 0.0], [0.0, 4.158, 0.0], [-15.682, 4.158, 0.0], [-11.762, 4.158, 0.0], [-3.921, 0.0, 1.96], [0.0, 0.0, 1.96], [-15.682, 0.0, 1.96], [-11.762, 0.0, 1.96], [-7.841, 0.0, 1.96], [-5.881, 1.386, 1.96], [-1.96, 1.386, 1.96], [-17.643, 1.386, 1.96], [-13.722, 1.386, 1.96], [-9.802, 1.386, 1.96], [-1.96, 2.772, 3.921], [-17.643, 2.772, 3.921], [-13.722, 2.772, 3.921], [-9.802, 2.772, 3.921], [-5.881, 2.772, 3.921], [-3.921, 4.158, 3.921], [0.0, 4.158, 3.921], [-15.682, 4.158, 3.921], [-11.762, 4.158, 3.921], [-7.841, 4.158, 3.921], [-0.007, -0.018, 5.887], [-15.721, 0.0, 5.876], [-11.723, 0.024, 5.874], [-7.827, -0.008, 5.913], [-3.936, -0.022, 5.887], [-1.976, 1.345, 5.855], [-17.668, 1.396, 5.918], [-13.723, 1.346, 5.822], [-9.769, 1.41, 5.884], [-5.881, 1.387, 5.887], [-13.703, 2.897, 7.62], [-0.052, 4.112, 7.84], [-3.934, 4.11, 7.849], [-15.732, 4.148, 7.829], [-9.753, 2.822, 7.824], [-11.72, 4.207, 7.849], [-17.694, 2.748, 7.928], [-7.802, 4.188, 7.922], [-5.898, 2.739, 7.869], [-1.996, 2.69, 7.837], [-13.661, 1.555, 9.494], [-15.718, 0.118, 9.693], [-9.718, 1.41, 9.729], [-11.711, 0.056, 9.813], [-3.975, 5.507, 9.805], [-0.121, 5.406, 9.869], [-5.938, 1.387, 9.851], [-17.768, 1.383, 9.962], [-2.018, 1.387, 9.922], [-7.838, 5.465, 9.981], [-1.857, 3.83, 10.986], [-13.724, 3.16, 11.486], [-13.756, 0.295, 11.71], [-15.941, 4.379, 11.726], [-19.325, 2.143, 12.027], [-4.452, 4.526, 12.015], [-15.963, 1.926, 12.069], [-5.812, 2.446, 12.029], [-10.995, 5.218, 12.225], [-9.673, 1.919, 12.114], [-0.668, 5.458, 12.452], [-7.725, 4.895, 12.701], [-2.828, 2.155, 13.166], [-12.52, 2.048, 13.61], [-17.693, 4.95, 13.664], [-5.229, 0.734, 13.971], [-7.668, 2.147, 13.96], [-2.748, 4.943, 14.099], [-10.146, 3.543, 14.122], [-0.366, 3.532, 14.194], [-15.153, 0.594, 14.217], [-12.646, 4.825, 14.319], [-17.533, 2.133, 14.342], [-5.243, 3.506, 15.005], [-15.031, 3.386, 15.127], [-10.042, 0.732, 15.114], [-0.452, 0.802, 15.259], [-6.884, 0.727, 16.445], [-8.432, 3.5, 16.493], [-3.665, 0.719, 16.532], [-2.046, 3.53, 16.599], [-11.754, 3.5, 16.689], [-13.43, 0.636, 16.725], [-18.337, 3.483, 16.721], [-16.72, 0.724, 16.73], [-0.384, 0.697, 18.231], [-15.029, 3.489, 18.237], [-10.184, 0.699, 18.153], [-5.242, 3.497, 18.022], [-17.52, 4.855, 19.073], [-12.599, 2.086, 19.053], [-7.703, 4.876, 18.9], [-2.83, 2.096, 18.962], [-15.055, 0.707, 19.178], [-10.142, 3.482, 19.098], [-5.271, 0.712, 19.009], [-0.38, 3.477, 19.135], [-17.521, 2.086, 19.791], [-12.595, 4.864, 19.941], [-7.696, 2.103, 19.635], [-2.855, 4.86, 19.82], [-19.15, 4.856, 21.514], [-14.253, 2.084, 21.541], [-9.342, 4.869, 21.443], [-4.469, 2.086, 21.391], [-15.868, 4.848, 21.544], [-10.961, 2.093, 21.487], [-6.106, 4.878, 21.383], [-1.17, 2.079, 21.472], [-17.498, 2.072, 23.313], [-12.629, 4.865, 23.086], [-7.746, 2.093, 23.158], [-2.779, 4.841, 23.037], [-15.054, 3.468, 23.917], [-10.172, 0.707, 23.844], [-5.266, 3.47, 23.745], [-0.358, 0.687, 23.854], [-17.509, 4.849, 24.004], [-12.607, 2.086, 23.991], [-7.723, 4.863, 23.879], [-2.813, 2.072, 23.885], [-0.399, 3.471, 24.809], [-15.022, 0.681, 24.844], [-10.172, 3.494, 24.803], [-5.256, 0.688, 24.674]]}}, {"contact_face": "(001)", "contact_strains_percent": [-0.7, -2.8], "area_angstrom2": 108.7, "formula": "Ge65Nb25Si64Sn40", "electron_barrier_eV": 0.63, "hole_barrier_eV": 0.41, "interface_energy_J_per_m2": 0.92, "k_mesh": [6, 2, 1], "largest_force_eV_per_angstrom": 0.03, "relaxation_settled": true, "thickest_mixed_layer_angstrom": 1.5, "contact_atoms": 65, "contact_atoms_over_3.6_angstrom_from_the_semiconductors": 33, "structure_from_the_learned_potential": {"lattice_angstrom": [[0.0, 5.545, 0.0], [-19.603, 0.0, 0.0], [-8.017, -2.71, 37.979]], "species": ["Sn", "Sn", "Sn", "Sn", "Sn", "Sn", "Sn", "Sn", "Sn", "Sn", "Sn", "Sn", "Nb", "Nb", "Nb", "Nb", "Nb", "Nb", "Nb", "Sn", "Nb", "Sn", "Sn", "Sn", "Si", "Ge", "Si", "Si", "Ge", "Ge", "Ge", "Si", "Ge", "Nb", "Si", "Si", "Ge", "Ge", "Ge", "Si", "Ge", "Si", "Ge", "Si", "Si", "Ge", "Si", "Si", "Ge", "Ge", "Si", "Si", "Ge", "Ge", "Si", "Si", "Si", "Si", "Si", "Ge", "Ge", "Ge", "Ge", "Ge", "Si", "Si", "Si", "Si", "Si", "Ge", "Ge", "Ge", "Ge", "Ge", "Si", "Si", "Si", "Si", "Si", "Ge", "Ge", "Ge", "Ge", "Ge", "Si", "Si", "Si", "Si", "Si", "Ge", "Ge", "Ge", "Ge", "Ge", "Si", "Si", "Si", "Si", "Si", "Ge", "Ge", "Ge", "Ge", "Ge", "Si", "Si", "Si", "Si", "Si", "Ge", "Ge", "Ge", "Ge", "Ge", "Si", "Si", "Si", "Si", "Si", "Ge", "Ge", "Ge", "Ge", "Ge", "Ge", "Ge", "Ge", "Si", "Si", "Si", "Ge", "Ge", "Si", "Si", "Si", "Si", "Si", "Ge", "Ge", "Ge", "Ge", "Ge", "Si", "Si", "Ge", "Ge", "Ge", "Si", "Si", "Si", "Si", "Ge", "Si", "Ge", "Sn", "Sn", "Sn", "Nb", "Sn", "Nb", "Nb", "Nb", "Nb", "Nb", "Nb", "Nb", "Sn", "Sn", "Sn", "Sn", "Sn", "Sn", "Sn", "Sn", "Sn", "Sn", "Sn", "Sn", "Sn", "Sn", "Sn", "Sn", "Nb", "Nb", "Nb", "Nb", "Nb", "Nb", "Nb", "Nb", "Sn", "Sn", "Sn", "Sn"], "cartesian_positions_angstrom": [[-10.799, 3.658, -16.641], [-5.93, 0.768, -16.478], [-9.095, 0.818, -16.551], [-14.111, 3.671, -16.544], [-15.654, 0.896, -16.502], [-0.838, 3.584, -16.427], [-18.838, 0.847, -16.437], [-4.307, 3.571, -16.417], [-7.72, 3.601, -15.237], [-12.538, 0.982, -15.311], [-2.106, 0.679, -15.147], [-17.171, 3.6, -15.015], [-12.388, 3.735, -14.252], [-10.074, 2.193, -14.2], [-2.591, 3.48, -14.02], [-17.198, 0.823, -13.971], [-14.745, 5.089, -14.016], [-7.467, 0.934, -13.894], [-19.587, 2.286, -13.875], [-4.509, 1.322, -13.579], [-5.486, 4.12, -13.634], [-9.872, 4.929, -13.564], [-14.818, 2.271, -13.12], [-0.113, 5.046, -12.731], [-12.442, 0.165, -12.557], [-11.739, 2.424, -12.031], [-17.75, 2.513, -11.979], [-8.894, 2.447, -11.95], [-1.744, 2.24, -11.932], [-16.369, 4.545, -11.94], [-3.659, 4.591, -11.894], [-6.448, 2.452, -11.89], [-7.563, 4.662, -11.815], [-13.677, 4.031, -11.17], [0.012, 5.462, -9.986], [-11.846, 5.534, -9.964], [-13.794, 1.528, -9.945], [-9.75, 1.356, -9.871], [-17.691, 1.393, -9.844], [-3.874, 0.074, -9.78], [-5.866, 1.437, -9.758], [-15.703, 5.545, -9.777], [-1.874, 1.359, -9.685], [-7.772, 5.558, -9.641], [-9.844, 2.748, -7.897], [-19.562, 4.178, -7.923], [-17.643, 2.752, -7.864], [-13.726, 2.765, -7.865], [-11.774, 4.184, -7.906], [-3.902, 4.187, -7.84], [-5.846, 2.793, -7.81], [-1.925, 2.829, -7.824], [-15.69, 4.146, -7.824], [-7.849, 4.091, -7.79], [-11.769, -0.016, -5.9], [-7.856, -0.002, -5.878], [-3.902, 0.014, -5.873], [0.013, -0.006, -5.916], [-15.682, 0.004, -5.877], [-13.717, 1.384, -5.885], [-9.822, 1.387, -5.9], [-5.874, 1.374, -5.875], [-1.938, 1.4, -5.886], [-17.639, 1.391, -5.884], [-9.802, 2.772, -3.921], [-5.881, 2.772, -3.921], [-1.96, 2.772, -3.921], [-17.643, 2.772, -3.921], [-13.722, 2.772, -3.921], [-11.762, 4.158, -3.921], [-7.841, 4.158, -3.921], [-3.921, 4.158, -3.921], [0.0, 4.158, -3.921], [-15.682, 4.158, -3.921], [-7.841, 0.0, -1.96], [-3.921, 0.0, -1.96], [0.0, 0.0, -1.96], [-15.682, 0.0, -1.96], [-11.762, 0.0, -1.96], [-9.802, 1.386, -1.96], [-5.881, 1.386, -1.96], [-1.96, 1.386, -1.96], [-17.643, 1.386, -1.96], [-13.722, 1.386, -1.96], [-5.881, 2.772, 0.0], [-1.96, 2.772, 0.0], [-17.643, 2.772, 0.0], [-13.722, 2.772, 0.0], [-9.802, 2.772, 0.0], [-7.841, 4.158, 0.0], [-3.921, 4.158, 0.0], [0.0, 4.158, 0.0], [-15.682, 4.158, 0.0], [-11.762, 4.158, 0.0], [-3.921, 0.0, 1.96], [0.0, 0.0, 1.96], [-15.682, 0.0, 1.96], [-11.762, 0.0, 1.96], [-7.841, 0.0, 1.96], [-5.881, 1.386, 1.96], [-1.96, 1.386, 1.96], [-17.643, 1.386, 1.96], [-13.722, 1.386, 1.96], [-9.802, 1.386, 1.96], [-1.96, 2.772, 3.921], [-17.643, 2.772, 3.921], [-13.722, 2.772, 3.921], [-9.802, 2.772, 3.921], [-5.881, 2.772, 3.921], [-3.921, 4.158, 3.921], [0.0, 4.158, 3.921], [-15.682, 4.158, 3.921], [-11.762, 4.158, 3.921], [-7.841, 4.158, 3.921], [-0.009, -0.009, 5.915], [-15.697, -0.011, 5.874], [-11.756, -0.006, 5.878], [-7.844, 0.022, 5.855], [-3.919, 0.007, 5.896], [-1.96, 1.404, 5.912], [-17.658, 1.379, 5.888], [-13.722, 1.362, 5.873], [-9.807, 1.395, 5.889], [-5.871, 1.4, 5.888], [-15.694, 4.082, 7.783], [-7.852, 4.16, 7.781], [-11.768, 4.137, 7.828], [-13.712, 2.755, 7.824], [-1.974, 2.826, 7.875], [-5.886, 2.798, 7.845], [-19.593, 4.159, 7.907], [-3.928, 4.208, 7.895], [-17.668, 2.73, 7.878], [-9.804, 2.752, 7.878], [-15.663, 5.542, 9.639], [-7.825, 5.525, 9.744], [-11.816, 5.506, 9.792], [-13.753, 1.396, 9.78], [-5.87, 1.402, 9.798], [-9.851, 1.286, 9.815], [-1.917, 1.487, 9.852], [-17.614, 1.355, 9.848], [-3.902, 5.595, 9.88], [-0.049, 5.522, 9.915], [-7.958, 3.759, 11.335], [-15.488, 4.638, 11.815], [-11.693, 4.317, 11.836], [-9.87, 2.477, 11.895], [-14.414, 2.4, 11.898], [-5.945, 2.577, 11.903], [-16.829, 2.426, 11.923], [-4.62, 4.662, 11.989], [-0.784, 5.097, 12.152], [-0.911, 1.936, 12.205], [-8.242, 5.322, 13.43], [-17.929, 4.87, 13.398], [-3.325, 2.475, 13.437], [-13.486, 4.048, 13.656], [-12.56, 1.251, 13.756], [-8.057, 2.49, 13.931], [-15.479, 0.911, 13.92], [-5.625, 0.976, 14.057], [-3.089, 5.201, 14.065], [-18.073, 2.13, 14.127], [-10.691, 3.573, 14.173], [-0.799, 3.625, 14.241], [-5.654, 3.777, 15.13], [-15.768, 3.614, 15.237], [-10.203, 0.873, 15.356], [-0.759, 0.846, 15.322], [-12.36, 3.645, 16.546], [-8.927, 3.676, 16.567], [-17.127, 0.839, 16.528], [-7.218, 1.005, 16.571], [-4.036, 0.956, 16.546], [-13.983, 0.851, 16.599], [-2.481, 3.724, 16.578], [-18.752, 3.642, 16.59], [-0.81, 0.91, 18.222], [-15.482, 3.628, 18.2], [-10.587, 0.923, 18.32], [-5.7, 3.721, 18.159], [-17.938, 5.047, 18.958], [-13.045, 2.259, 19.043], [-8.122, 5.088, 19.001], [-3.28, 2.329, 18.962], [-17.933, 2.276, 19.021], [-13.044, 5.028, 19.051], [-8.118, 2.316, 19.098], [-3.27, 5.098, 19.046], [-0.803, 3.672, 19.743], [-15.499, 0.864, 19.825], [-10.589, 3.69, 19.87], [-5.685, 0.931, 19.904]]}, "structure_relaxed_in_r2scan": {"lattice_angstrom": [[0.0, 5.545, 0.0], [-19.603, 0.0, 0.0], [-7.971, -2.74, 37.938]], "species": ["Sn", "Sn", "Sn", "Sn", "Sn", "Sn", "Sn", "Sn", "Sn", "Sn", "Sn", "Sn", "Nb", "Nb", "Nb", "Nb", "Nb", "Nb", "Nb", "Sn", "Nb", "Sn", "Sn", "Sn", "Si", "Ge", "Si", "Si", "Ge", "Ge", "Ge", "Si", "Ge", "Nb", "Si", "Si", "Ge", "Ge", "Ge", "Si", "Ge", "Si", "Ge", "Si", "Si", "Ge", "Si", "Si", "Ge", "Ge", "Si", "Si", "Ge", "Ge", "Si", "Si", "Si", "Si", "Si", "Ge", "Ge", "Ge", "Ge", "Ge", "Si", "Si", "Si", "Si", "Si", "Ge", "Ge", "Ge", "Ge", "Ge", "Si", "Si", "Si", "Si", "Si", "Ge", "Ge", "Ge", "Ge", "Ge", "Si", "Si", "Si", "Si", "Si", "Ge", "Ge", "Ge", "Ge", "Ge", "Si", "Si", "Si", "Si", "Si", "Ge", "Ge", "Ge", "Ge", "Ge", "Si", "Si", "Si", "Si", "Si", "Ge", "Ge", "Ge", "Ge", "Ge", "Si", "Si", "Si", "Si", "Si", "Ge", "Ge", "Ge", "Ge", "Ge", "Ge", "Ge", "Ge", "Si", "Si", "Si", "Ge", "Ge", "Si", "Si", "Si", "Si", "Si", "Ge", "Ge", "Ge", "Ge", "Ge", "Si", "Si", "Ge", "Ge", "Ge", "Si", "Si", "Si", "Si", "Ge", "Si", "Ge", "Sn", "Sn", "Sn", "Nb", "Sn", "Nb", "Nb", "Nb", "Nb", "Nb", "Nb", "Nb", "Sn", "Sn", "Sn", "Sn", "Sn", "Sn", "Sn", "Sn", "Sn", "Sn", "Sn", "Sn", "Sn", "Sn", "Sn", "Sn", "Nb", "Nb", "Nb", "Nb", "Nb", "Nb", "Nb", "Nb", "Sn", "Sn", "Sn", "Sn"], "cartesian_positions_angstrom": [[-10.769, 3.675, -16.618], [-5.955, 0.83, -16.494], [-9.071, 0.852, -16.553], [-14.109, 3.703, -16.533], [-15.636, 0.901, -16.501], [-0.87, 3.584, -16.402], [-18.856, 0.85, -16.427], [-4.22, 3.629, -16.43], [-7.691, 3.627, -15.142], [-12.501, 1.024, -15.217], [-2.07, 0.706, -15.001], [-17.192, 3.657, -15.0], [-12.376, 3.771, -14.233], [-10.032, 2.242, -14.199], [-2.622, 3.51, -13.991], [-17.194, 0.879, -13.952], [-14.753, 5.102, -13.996], [-7.483, 0.916, -13.896], [-19.573, 2.321, -13.827], [-4.516, 1.361, -13.558], [-5.402, 4.202, -13.592], [-9.916, 4.988, -13.524], [-14.768, 2.328, -13.16], [-0.013, 5.052, -12.667], [-12.614, 0.125, -12.483], [-11.764, 2.365, -12.075], [-17.72, 2.543, -11.945], [-8.872, 2.426, -11.949], [-1.689, 2.355, -11.883], [-16.383, 4.593, -11.942], [-3.596, 4.456, -11.793], [-6.442, 2.509, -11.877], [-7.554, 4.704, -11.817], [-13.638, 3.984, -10.971], [-0.004, 5.478, -9.94], [-11.852, 5.531, -9.929], [-13.825, 1.471, -9.923], [-9.739, 1.353, -9.876], [-17.723, 1.424, -9.808], [-3.888, 0.076, -9.749], [-5.881, 1.454, -9.754], [-15.77, 5.547, -9.77], [-1.89, 1.372, -9.674], [-7.773, 5.549, -9.622], [-9.838, 2.744, -7.897], [-19.576, 4.183, -7.898], [-17.659, 2.764, -7.833], [-13.746, 2.731, -7.836], [-11.785, 4.168, -7.905], [-3.908, 4.192, -7.815], [-5.847, 2.796, -7.795], [-1.937, 2.834, -7.805], [-15.696, 4.139, -7.827], [-7.848, 4.088, -7.777], [-11.764, -0.025, -5.897], [-7.857, -0.001, -5.873], [-3.906, 0.019, -5.86], [0.008, 0.0, -5.904], [-15.686, -0.001, -5.875], [-13.718, 1.366, -5.863], [-9.822, 1.385, -5.902], [-5.877, 1.372, -5.87], [-1.946, 1.399, -5.878], [-17.643, 1.388, -5.875], [-9.802, 2.772, -3.921], [-5.881, 2.772, -3.921], [-1.96, 2.772, -3.921], [-17.643, 2.772, -3.921], [-13.722, 2.772, -3.921], [-11.762, 4.158, -3.921], [-7.841, 4.158, -3.921], [-3.921, 4.158, -3.921], [0.0, 4.158, -3.921], [-15.682, 4.158, -3.921], [-7.841, 0.0, -1.96], [-3.921, 0.0, -1.96], [0.0, 0.0, -1.96], [-15.682, 0.0, -1.96], [-11.762, 0.0, -1.96], [-9.802, 1.386, -1.96], [-5.881, 1.386, -1.96], [-1.96, 1.386, -1.96], [-17.643, 1.386, -1.96], [-13.722, 1.386, -1.96], [-5.881, 2.772, 0.0], [-1.96, 2.772, 0.0], [-17.643, 2.772, 0.0], [-13.722, 2.772, 0.0], [-9.802, 2.772, 0.0], [-7.841, 4.158, 0.0], [-3.921, 4.158, 0.0], [0.0, 4.158, 0.0], [-15.682, 4.158, 0.0], [-11.762, 4.158, 0.0], [-3.921, 0.0, 1.96], [0.0, 0.0, 1.96], [-15.682, 0.0, 1.96], [-11.762, 0.0, 1.96], [-7.841, 0.0, 1.96], [-5.881, 1.386, 1.96], [-1.96, 1.386, 1.96], [-17.643, 1.386, 1.96], [-13.722, 1.386, 1.96], [-9.802, 1.386, 1.96], [-1.96, 2.772, 3.921], [-17.643, 2.772, 3.921], [-13.722, 2.772, 3.921], [-9.802, 2.772, 3.921], [-5.881, 2.772, 3.921], [-3.921, 4.158, 3.921], [0.0, 4.158, 3.921], [-15.682, 4.158, 3.921], [-11.762, 4.158, 3.921], [-7.841, 4.158, 3.921], [-0.01, -0.005, 5.903], [-15.702, -0.007, 5.86], [-11.751, 0.002, 5.86], [-7.842, 0.026, 5.854], [-3.919, 0.01, 5.896], [-1.964, 1.404, 5.907], [-17.662, 1.378, 5.882], [-13.726, 1.354, 5.857], [-9.803, 1.399, 5.884], [-5.871, 1.406, 5.892], [-15.695, 4.08, 7.757], [-7.852, 4.173, 7.789], [-11.77, 4.128, 7.784], [-13.713, 2.762, 7.78], [-1.97, 2.827, 7.863], [-5.887, 2.818, 7.842], [-19.592, 4.163, 7.887], [-3.919, 4.216, 7.895], [-17.669, 2.738, 7.858], [-9.803, 2.76, 7.866], [-15.659, 5.549, 9.594], [-7.824, 5.534, 9.758], [-11.821, 5.496, 9.728], [-13.75, 1.41, 9.73], [-5.871, 1.425, 9.793], [-9.858, 1.278, 9.794], [-1.914, 1.496, 9.848], [-17.61, 1.361, 9.828], [-3.912, 5.609, 9.876], [-0.048, 5.511, 9.894], [-7.944, 3.664, 11.242], [-15.427, 4.683, 11.772], [-11.638, 4.307, 11.769], [-9.828, 2.408, 11.897], [-14.364, 2.443, 11.846], [-5.914, 2.602, 11.906], [-16.76, 2.396, 11.891], [-4.65, 4.699, 11.99], [-0.798, 5.077, 12.122], [-0.878, 1.949, 12.144], [-8.295, 5.382, 13.295], [-17.872, 4.825, 13.32], [-3.33, 2.477, 13.458], [-13.436, 4.084, 13.587], [-12.541, 1.266, 13.771], [-7.991, 2.534, 13.878], [-15.479, 0.863, 13.906], [-5.617, 0.969, 14.018], [-3.067, 5.177, 14.022], [-18.013, 2.1, 14.083], [-10.73, 3.613, 14.079], [-0.754, 3.588, 14.178], [-5.626, 3.794, 15.089], [-15.738, 3.59, 15.163], [-10.137, 0.969, 15.304], [-0.717, 0.81, 15.24], [-12.228, 3.682, 16.547], [-8.864, 3.704, 16.498], [-17.052, 0.829, 16.519], [-7.228, 0.997, 16.53], [-4.024, 0.935, 16.532], [-13.962, 0.898, 16.599], [-2.448, 3.713, 16.537], [-18.67, 3.597, 16.542], [-0.753, 0.876, 18.123], [-15.419, 3.607, 18.082], [-10.54, 0.935, 18.254], [-5.654, 3.717, 18.061], [-17.876, 5.006, 18.949], [-12.998, 2.287, 19.027], [-8.08, 5.073, 19.012], [-3.223, 2.322, 18.944], [-17.88, 2.234, 18.981], [-12.999, 5.054, 19.014], [-8.077, 2.306, 19.043], [-3.222, 5.096, 18.992], [-0.744, 3.658, 19.757], [-15.437, 0.868, 19.913], [-10.551, 3.684, 19.879], [-5.64, 0.941, 19.958]]}}, {"contact_face": "(010)", "contact_strains_percent": [3.6, -4.1], "area_angstrom2": 108.7, "formula": "Ge66Nb24Si63Sn49", "electron_barrier_eV": 0.53, "hole_barrier_eV": 0.51, "interface_energy_J_per_m2": 0.84, "k_mesh": [4, 2, 1], "largest_force_eV_per_angstrom": 0.034, "relaxation_settled": true, "thickest_mixed_layer_angstrom": 0.0, "contact_atoms": 73, "contact_atoms_over_3.6_angstrom_from_the_semiconductors": 48, "structure_from_the_learned_potential": {"lattice_angstrom": [[-7.841, 5.545, 0.0], [-3.921, -11.089, 0.0], [2.805, -0.065, 40.531]], "species": ["Sn", "Sn", "Sn", "Sn", "Sn", "Sn", "Nb", "Nb", "Nb", "Nb", "Sn", "Sn", "Sn", "Ge", "Si", "Ge", "Si", "Ge", "Si", "Ge", "Si", "Ge", "Si", "Ge", "Ge", "Si", "Ge", "Ge", "Si", "Si", "Ge", "Si", "Si", "Si", "Ge", "Ge", "Si", "Si", "Si", "Ge", "Ge", "Ge", "Si", "Si", "Si", "Si", "Si", "Ge", "Ge", "Ge", "Ge", "Ge", "Si", "Si", "Si", "Si", "Si", "Ge", "Ge", "Ge", "Ge", "Ge", "Si", "Si", "Si", "Si", "Si", "Ge", "Ge", "Ge", "Ge", "Ge", "Si", "Si", "Si", "Si", "Si", "Ge", "Ge", "Ge", "Ge", "Ge", "Si", "Si", "Si", "Si", "Si", "Ge", "Ge", "Ge", "Ge", "Ge", "Si", "Si", "Si", "Si", "Si", "Ge", "Ge", "Ge", "Ge", "Ge", "Si", "Si", "Si", "Si", "Si", "Ge", "Ge", "Ge", "Ge", "Ge", "Ge", "Ge", "Ge", "Si", "Si", "Si", "Ge", "Si", "Ge", "Si", "Si", "Ge", "Si", "Si", "Ge", "Ge", "Ge", "Si", "Si", "Ge", "Ge", "Si", "Ge", "Si", "Ge", "Si", "Ge", "Ge", "Ge", "Si", "Sn", "Sn", "Nb", "Nb", "Sn", "Nb", "Nb", "Sn", "Sn", "Sn", "Sn", "Sn", "Sn", "Sn", "Nb", "Nb", "Nb", "Nb", "Sn", "Sn", "Sn", "Sn", "Sn", "Sn", "Sn", "Sn", "Sn", "Sn", "Sn", "Sn", "Nb", "Nb", "Nb", "Nb", "Sn", "Sn", "Sn", "Sn", "Nb", "Nb", "Nb", "Nb", "Sn", "Sn", "Sn", "Sn", "Sn", "Sn", "Sn", "Sn", "Sn", "Sn", "Sn", "Sn", "Nb", "Nb", "Nb", "Nb", "Sn", "Sn"], "cartesian_positions_angstrom": [[-6.727, -7.593, -15.006], [-4.72, -1.93, -14.948], [-7.236, 0.486, -14.148], [-4.518, -9.958, -14.112], [-2.281, -4.48, -14.113], [-8.782, -5.252, -13.97], [-7.333, -2.693, -14.016], [-5.529, 2.963, -14.028], [-4.076, -7.065, -14.037], [-2.059, -1.32, -13.975], [-5.611, -4.792, -13.667], [-3.756, 0.834, -13.46], [-9.824, -2.844, -12.324], [-7.824, 4.069, -12.049], [-5.897, -8.267, -11.96], [-7.636, -1.167, -11.881], [-1.957, -2.929, -11.859], [-7.943, -6.948, -11.793], [-5.778, -2.736, -11.758], [-3.808, -1.382, -11.671], [-5.919, 2.602, -11.604], [-4.11, -6.615, -11.582], [-7.82, 5.474, -10.008], [-9.85, -4.143, -9.939], [-5.788, -9.664, -9.922], [-7.898, -5.518, -9.861], [-5.943, -4.095, -9.776], [-1.933, -4.155, -9.795], [-7.835, -0.045, -9.802], [-3.813, 0.019, -9.755], [-5.851, 1.283, -9.667], [-3.954, -5.423, -9.612], [-9.828, -2.816, -7.908], [-5.864, -8.325, -7.906], [-7.817, 4.197, -7.924], [-7.832, -6.927, -7.889], [-1.92, -2.747, -7.846], [-5.888, -2.743, -7.812], [-5.878, 2.783, -7.813], [-3.89, -1.384, -7.814], [-7.878, -1.42, -7.836], [-3.916, -6.94, -7.777], [-3.912, 0.01, -5.869], [-7.836, -5.556, -5.902], [-0.0, -0.003, -5.913], [-3.914, -5.529, -5.853], [-7.85, -0.003, -5.887], [-5.882, -4.158, -5.875], [-5.883, 1.383, -5.868], [-1.948, -4.148, -5.887], [-1.954, 1.4, -5.907], [-9.799, -4.165, -5.903], [-5.881, -8.317, -3.921], [-5.881, -2.772, -3.921], [-9.802, -2.772, -3.921], [-1.96, -2.772, -3.921], [-5.881, 2.772, -3.921], [-3.921, -1.386, -3.921], [-7.841, -6.931, -3.921], [-7.841, 4.158, -3.921], [-3.921, -6.931, -3.921], [-7.841, -1.386, -3.921], [-3.921, -5.545, -1.96], [-3.921, 0.0, -1.96], [-7.841, 0.0, -1.96], [-11.762, -5.545, -1.96], [-7.841, -5.545, -1.96], [-1.96, 1.386, -1.96], [-5.881, -4.158, -1.96], [-9.802, -4.158, -1.96], [-1.96, -4.158, -1.96], [-5.881, 1.386, -1.96], [-1.96, -2.772, 0.0], [-5.881, -8.317, 0.0], [-5.881, 2.772, 0.0], [-9.802, -2.772, 0.0], [-5.881, -2.772, 0.0], [-3.921, -6.931, 0.0], [-3.921, -1.386, 0.0], [-7.841, -1.386, 0.0], [-7.841, 4.158, 0.0], [-7.841, -6.931, 0.0], [-11.762, -5.545, 1.96], [-3.921, -5.545, 1.96], [-7.841, -5.545, 1.96], [-7.841, 0.0, 1.96], [-3.921, 0.0, 1.96], [-1.96, -4.158, 1.96], [-1.96, 1.386, 1.96], [-5.881, 1.386, 1.96], [-9.802, -4.158, 1.96], [-5.881, -4.158, 1.96], [-9.802, -2.772, 3.921], [-1.96, -2.772, 3.921], [-5.881, -2.772, 3.921], [-5.881, 2.772, 3.921], [-5.881, -8.317, 3.921], [-7.841, 4.158, 3.921], [-3.921, -6.931, 3.921], [-7.841, -6.931, 3.921], [-7.841, -1.386, 3.921], [-3.921, -1.386, 3.921], [-7.845, -0.013, 5.907], [-0.016, -0.013, 5.886], [-3.914, 0.01, 5.856], [-7.843, -5.536, 5.867], [-3.923, -5.543, 5.915], [-9.813, -4.167, 5.861], [-1.962, -4.16, 5.918], [-5.884, -4.148, 5.903], [-5.885, 1.377, 5.874], [-1.949, 1.397, 5.886], [-3.923, -1.406, 7.777], [-7.886, 4.101, 7.826], [-7.837, -6.942, 7.804], [-9.807, -2.759, 7.795], [-5.846, -8.267, 7.828], [-5.898, 2.764, 7.828], [-7.85, -1.377, 7.904], [-5.881, -2.783, 7.898], [-3.89, -6.878, 7.933], [-2.0, -2.832, 7.945], [-3.947, 0.081, 9.631], [-9.785, -4.26, 9.64], [-7.856, 5.526, 9.743], [-7.774, -5.555, 9.751], [-1.958, 1.397, 9.75], [-5.954, 1.39, 9.793], [-5.804, -4.179, 9.869], [-7.932, 0.016, 9.894], [-3.884, -5.608, 10.034], [-2.004, -4.086, 10.056], [-3.819, -1.215, 11.551], [-9.877, -2.953, 11.577], [-7.837, -6.968, 11.666], [-5.91, 2.789, 11.747], [-7.8, 4.342, 11.777], [-5.963, -8.498, 11.823], [-7.982, -1.39, 11.853], [-5.868, -2.778, 11.948], [-3.969, -7.055, 12.054], [-1.911, -2.708, 12.161], [-7.732, -4.729, 13.461], [-5.864, 0.631, 13.581], [-7.574, 2.778, 13.91], [-6.092, -6.916, 13.947], [-9.168, 0.338, 14.003], [-4.142, -1.54, 14.0], [-9.54, -2.622, 13.998], [-2.407, 1.017, 14.052], [-4.452, -4.502, 14.088], [-11.282, -5.121, 14.078], [-8.803, -7.568, 14.857], [-6.831, -2.075, 14.996], [-1.905, -2.047, 15.773], [-3.915, -7.619, 15.786], [-6.562, -8.31, 16.477], [-7.113, 4.191, 16.483], [-4.566, -2.768, 16.542], [-9.092, -1.348, 16.533], [-9.287, -4.361, 16.532], [-7.333, 1.184, 16.528], [-6.364, -5.297, 16.534], [-4.378, 0.23, 16.539], [-4.872, -10.372, 17.276], [-2.923, -4.844, 17.294], [-8.801, -7.616, 18.232], [-6.836, -2.065, 18.242], [-8.293, 3.045, 19.002], [-10.264, -2.506, 19.014], [-5.394, -7.164, 18.996], [-3.422, -1.631, 19.039], [-3.177, 1.409, 18.989], [-5.143, -4.14, 19.009], [-10.497, -5.538, 18.989], [-8.53, 0.015, 19.003], [-5.854, 0.718, 19.734], [-7.821, -4.834, 19.737], [-4.877, -10.384, 20.74], [-2.916, -4.837, 20.748], [-3.634, 0.017, 21.484], [-5.597, -5.538, 21.49], [-8.079, 1.409, 21.486], [-10.042, -4.143, 21.477], [-7.316, -8.052, 21.476], [-5.366, -2.5, 21.478], [-6.36, 3.92, 21.482], [-8.321, -1.631, 21.462], [-1.939, -2.063, 22.26], [-3.906, -7.62, 22.251], [-5.859, 0.708, 23.189], [-7.828, -4.844, 23.214], [-9.289, 0.212, 23.922], [-11.306, -5.317, 23.917], [-2.434, 1.184, 23.953], [-4.383, -4.343, 23.908], [-4.185, -1.35, 23.987], [-6.157, -6.881, 23.982], [-7.533, 2.764, 23.997], [-9.484, -2.788, 23.966], [-6.82, -2.057, 24.757], [-8.828, -7.598, 24.714]]}, "structure_relaxed_in_r2scan": {"lattice_angstrom": [[-7.841, 5.545, 0.0], [-3.921, -11.089, 0.0], [2.873, -0.051, 40.48]], "species": ["Sn", "Sn", "Sn", "Sn", "Sn", "Sn", "Nb", "Nb", "Nb", "Nb", "Sn", "Sn", "Sn", "Ge", "Si", "Ge", "Si", "Ge", "Si", "Ge", "Si", "Ge", "Si", "Ge", "Ge", "Si", "Ge", "Ge", "Si", "Si", "Ge", "Si", "Si", "Si", "Ge", "Ge", "Si", "Si", "Si", "Ge", "Ge", "Ge", "Si", "Si", "Si", "Si", "Si", "Ge", "Ge", "Ge", "Ge", "Ge", "Si", "Si", "Si", "Si", "Si", "Ge", "Ge", "Ge", "Ge", "Ge", "Si", "Si", "Si", "Si", "Si", "Ge", "Ge", "Ge", "Ge", "Ge", "Si", "Si", "Si", "Si", "Si", "Ge", "Ge", "Ge", "Ge", "Ge", "Si", "Si", "Si", "Si", "Si", "Ge", "Ge", "Ge", "Ge", "Ge", "Si", "Si", "Si", "Si", "Si", "Ge", "Ge", "Ge", "Ge", "Ge", "Si", "Si", "Si", "Si", "Si", "Ge", "Ge", "Ge", "Ge", "Ge", "Ge", "Ge", "Ge", "Si", "Si", "Si", "Ge", "Si", "Ge", "Si", "Si", "Ge", "Si", "Si", "Ge", "Ge", "Ge", "Si", "Si", "Ge", "Ge", "Si", "Ge", "Si", "Ge", "Si", "Ge", "Ge", "Ge", "Si", "Sn", "Sn", "Nb", "Nb", "Sn", "Nb", "Nb", "Sn", "Sn", "Sn", "Sn", "Sn", "Sn", "Sn", "Nb", "Nb", "Nb", "Nb", "Sn", "Sn", "Sn", "Sn", "Sn", "Sn", "Sn", "Sn", "Sn", "Sn", "Sn", "Sn", "Nb", "Nb", "Nb", "Nb", "Sn", "Sn", "Sn", "Sn", "Nb", "Nb", "Nb", "Nb", "Sn", "Sn", "Sn", "Sn", "Sn", "Sn", "Sn", "Sn", "Sn", "Sn", "Sn", "Sn", "Nb", "Nb", "Nb", "Nb", "Sn", "Sn"], "cartesian_positions_angstrom": [[-6.789, -7.594, -14.957], [-4.794, -1.976, -14.924], [-7.316, 0.428, -14.102], [-4.624, -9.943, -14.074], [-2.328, -4.443, -14.076], [-8.849, -5.231, -13.989], [-7.369, -2.722, -13.999], [-5.585, 2.994, -13.947], [-4.151, -7.047, -13.955], [-2.168, -1.324, -13.964], [-5.657, -4.781, -13.528], [-3.927, 0.757, -13.464], [-9.887, -2.862, -12.274], [-7.809, 4.074, -12.06], [-5.848, -8.218, -11.888], [-7.688, -1.212, -11.824], [-1.938, -2.892, -11.794], [-7.935, -6.998, -11.783], [-5.816, -2.726, -11.699], [-3.832, -1.389, -11.632], [-5.925, 2.595, -11.528], [-4.087, -6.625, -11.492], [-7.815, 5.447, -9.995], [-9.857, -4.158, -9.9], [-5.781, -9.686, -9.922], [-7.904, -5.539, -9.863], [-5.967, -4.096, -9.745], [-1.947, -4.156, -9.765], [-7.854, -0.041, -9.766], [-3.812, -0.001, -9.727], [-5.847, 1.252, -9.636], [-3.968, -5.398, -9.563], [-9.832, -2.806, -7.882], [-5.867, -8.334, -7.904], [-7.82, 4.185, -7.911], [-7.833, -6.935, -7.89], [-1.922, -2.746, -7.824], [-5.895, -2.743, -7.788], [-5.877, 2.777, -7.804], [-3.896, -1.392, -7.791], [-7.882, -1.423, -7.815], [-3.927, -6.946, -7.763], [-3.91, 0.009, -5.86], [-7.838, -5.56, -5.902], [0.002, -0.004, -5.91], [-3.918, -5.532, -5.847], [-7.849, 0.001, -5.879], [-5.887, -4.163, -5.864], [-5.881, 1.381, -5.863], [-1.952, -4.155, -5.878], [-1.954, 1.396, -5.904], [-9.802, -4.169, -5.895], [-5.881, -8.317, -3.921], [-5.881, -2.772, -3.921], [-9.802, -2.772, -3.921], [-1.96, -2.772, -3.921], [-5.881, 2.772, -3.921], [-3.921, -1.386, -3.921], [-7.841, -6.931, -3.921], [-7.841, 4.158, -3.921], [-3.921, -6.931, -3.921], [-7.841, -1.386, -3.921], [-3.921, -5.545, -1.96], [-3.921, 0.0, -1.96], [-7.841, 0.0, -1.96], [-11.762, -5.545, -1.96], [-7.841, -5.545, -1.96], [-1.96, 1.386, -1.96], [-5.881, -4.158, -1.96], [-9.802, -4.158, -1.96], [-1.96, -4.158, -1.96], [-5.881, 1.386, -1.96], [-1.96, -2.772, 0.0], [-5.881, -8.317, 0.0], [-5.881, 2.772, 0.0], [-9.802, -2.772, 0.0], [-5.881, -2.772, 0.0], [-3.921, -6.931, 0.0], [-3.921, -1.386, 0.0], [-7.841, -1.386, 0.0], [-7.841, 4.158, 0.0], [-7.841, -6.931, 0.0], [-11.762, -5.545, 1.96], [-3.921, -5.545, 1.96], [-7.841, -5.545, 1.96], [-7.841, 0.0, 1.96], [-3.921, 0.0, 1.96], [-1.96, -4.158, 1.96], [-1.96, 1.386, 1.96], [-5.881, 1.386, 1.96], [-9.802, -4.158, 1.96], [-5.881, -4.158, 1.96], [-9.802, -2.772, 3.921], [-1.96, -2.772, 3.921], [-5.881, -2.772, 3.921], [-5.881, 2.772, 3.921], [-5.881, -8.317, 3.921], [-7.841, 4.158, 3.921], [-3.921, -6.931, 3.921], [-7.841, -6.931, 3.921], [-7.841, -1.386, 3.921], [-3.921, -1.386, 3.921], [-7.841, -0.013, 5.903], [-0.007, -0.008, 5.88], [-3.912, 0.012, 5.85], [-7.833, -5.536, 5.858], [-3.915, -5.542, 5.912], [-9.804, -4.167, 5.857], [-1.959, -4.159, 5.917], [-5.877, -4.147, 5.9], [-5.885, 1.377, 5.862], [-1.945, 1.394, 5.882], [-3.916, -1.407, 7.765], [-7.88, 4.105, 7.815], [-7.825, -6.939, 7.788], [-9.796, -2.759, 7.785], [-5.834, -8.264, 7.818], [-5.89, 2.775, 7.799], [-7.843, -1.376, 7.899], [-5.871, -2.778, 7.891], [-3.88, -6.88, 7.924], [-1.99, -2.824, 7.938], [-3.953, 0.116, 9.584], [-9.767, -4.278, 9.613], [-7.847, 5.527, 9.73], [-7.749, -5.552, 9.725], [-1.951, 1.398, 9.736], [-5.965, 1.404, 9.756], [-5.777, -4.17, 9.872], [-7.933, 0.009, 9.891], [-3.864, -5.618, 10.023], [-2.004, -4.076, 10.062], [-3.773, -1.179, 11.481], [-9.883, -2.936, 11.502], [-7.826, -6.958, 11.623], [-5.902, 2.787, 11.696], [-7.822, 4.302, 11.754], [-5.913, -8.446, 11.774], [-7.963, -1.439, 11.819], [-5.819, -2.708, 11.892], [-3.934, -7.021, 12.066], [-1.939, -2.696, 12.16], [-7.9, -4.818, 13.451], [-5.765, 0.691, 13.49], [-7.516, 2.777, 13.924], [-6.164, -6.915, 13.956], [-8.981, 0.311, 14.032], [-4.15, -1.575, 13.913], [-9.544, -2.579, 13.921], [-2.382, 1.061, 14.042], [-4.679, -4.462, 14.088], [-11.29, -5.158, 14.063], [-8.812, -7.595, 14.875], [-6.844, -2.067, 14.952], [-1.939, -2.069, 15.732], [-3.911, -7.587, 15.743], [-6.55, -8.286, 16.449], [-7.151, 4.159, 16.453], [-4.584, -2.754, 16.502], [-9.104, -1.365, 16.497], [-9.278, -4.382, 16.537], [-7.291, 1.174, 16.612], [-6.413, -5.297, 16.617], [-4.42, 0.252, 16.527], [-4.883, -10.374, 17.277], [-2.925, -4.832, 17.263], [-8.806, -7.609, 18.182], [-6.854, -2.063, 18.223], [-8.325, 3.038, 18.97], [-10.3, -2.524, 18.976], [-5.358, -7.165, 18.958], [-3.411, -1.608, 18.998], [-3.191, 1.406, 18.99], [-5.139, -4.138, 19.0], [-10.506, -5.541, 18.986], [-8.566, 0.011, 19.0], [-5.873, 0.712, 19.709], [-7.827, -4.845, 19.714], [-4.886, -10.384, 20.741], [-2.931, -4.831, 20.756], [-3.646, 0.016, 21.46], [-5.622, -5.532, 21.47], [-8.093, 1.409, 21.467], [-10.037, -4.147, 21.458], [-7.34, -8.061, 21.475], [-5.405, -2.498, 21.502], [-6.345, 3.924, 21.485], [-8.3, -1.612, 21.481], [-1.945, -2.056, 22.264], [-3.91, -7.616, 22.231], [-5.871, 0.706, 23.174], [-7.828, -4.834, 23.209], [-9.308, 0.239, 23.903], [-11.313, -5.295, 23.851], [-2.406, 1.158, 23.927], [-4.361, -4.364, 23.835], [-4.199, -1.381, 23.991], [-6.163, -6.908, 23.97], [-7.52, 2.802, 23.992], [-9.501, -2.769, 23.965], [-6.843, -2.077, 24.755], [-8.815, -7.596, 24.71]]}}], "notes_on_the_results": {"notes": ["in 1 of its 3 cells the two crystals have mixed, so the interface isn't abrupt: the barrier there is that of the mixed layer found, and not of the contact's own crystal and face, and the interface energy includes the heat of that reaction, as far as this thin cell and short search let it go", "the search could add or remove atoms at the chemical potentials given, as if from a reservoir, and the interface energy includes what that gained; had the two crystals been their only source, with pure elements left over, the same cells would give 0.99 J/m², or less if those elements reacted in turn"]}, "run_times": ["structure search with the learned potential PET-MAD, 4 runs (194 to 219 atoms): 782 to 1,324 s each on 16 vCPUs (AMD EPYC, Intel Xeon).", "r²SCAN relaxation in our DFT code, 2 runs (202 to 219 atoms): 356 to 498 s each on 60 vCPUs (AMD EPYC).", "r²SCAN single point in our DFT code (219 atoms): 959 s on 60 vCPUs (AMD EPYC).", "r²SCAN relaxation in our DFT code (194 atoms): 916 s on 16 vCPUs (Intel Xeon).", "r²SCAN single point in our DFT code, 2 runs (194 to 202 atoms): 138 to 187 s each on 60 vCPUs (AMD EPYC)."]}